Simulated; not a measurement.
{"step": "SiHCl3* → SiHCl2* + Cl*", "covered_by": "N(CH3)2*, 6 in the cell, or 3.9 a nm²", "face": "NbSi₂(10-12)", "about": "Part of a network of reactions for the thermal atomic layer deposition of NbSi2 on itself. The slab was cut from the crystal at rev-vdW-DF2's lattice (a = 4.810, c = 6.607 Å), and is 7.6 Å thick, with its lowest 52% of atoms held and Si outermost. In rev-vdW-DF2 it had the lowest surface energy, by only 1 to 3%, of 24 endings of 6 low-index faces that aren't polar, each in its smallest cell, at chemical potentials midway between those of the film's equilibria with its two neighbouring solids. In rev-vdW-DF2's tests of this slab with Cl, CO and an adatom, a finer k-mesh than the energies' moved an energy of adsorption by up to 0.006 eV (0.5%), a wider cell (where the site was the same) by 0.01 eV (1.0%), and more held layers by 0.03 eV (2.5%), where the percentages are of those energies' mean size.", "method": "Plane-wave PAW DFT in our DFT code. rev-vdW-DF2 made the structures and vibrations, from starts that learned potentials proposed, and r²SCAN+rVV10, optB88-vdW and RPBE are single points on those structures. optB88-vdW is close kin to rev-vdW-DF2, so their agreement shows little. RPBE has no dispersion, so it binds large fragments too weakly, to the slab and to each other. A star marks what is adsorbed. Energies are electronic, with no zero-point energy unless they say so. PET-MAD ran with D3 dispersion. The slab is Nb27Si60, with its lowest 45 atoms held, in a cell of 1.53 nm² by 27.5 Å, with a dipole correction. Its k-mesh is 2×2 shifted for structures and 3×3 shifted for energies, which are extrapolated from a Gaussian smearing of 0.2 eV. Each energy had a search for lower electronic states. rev-vdW-DF2's also tested for a magnet, and the other methods have spin only where it found one. In a bond or a structure the slab's atoms are marked (s) and the layer's (l), and z is from the slab's highest atom under the layer alone. Atoms count as bonded within 1.22 times the sum of their covalent radii plus 0.1 Å, and hollows of different stacking aren't told apart. Wavenumbers are with the slab held still, so by the reduced mass the stretch of a bond to one of its atoms is too low, by up to about half where that atom is much the lighter. The layer is held still too, so the stretch of a heavy atom's bond to one of its light atoms can be several times too low. The layer's copies are spectators, and whatever the equation names is added to them. Every structure has that same count, which stay whole on the slab but are arranged anew, and its energy is taken against the layer alone, as its own search arranged it, which needn't be the lowest way. What is added can squeeze the spectators into the rest of a small cell, which can cost more than on a wide face at this coverage. Only a metal atom that is added, bare or in a complex, may bond to spectators, and not if one of its ligands is their like. Any other bond to one counts as another species, and so as another step. Whether such a layer would form, or last at a process's temperature, isn't tested here. Each reactant and product is at its lowest found, in a cell of its own with the whole layer. But SiHCl3* was sought by landing the free molecule, so a lower form may lie behind a barrier. A path may pass through such a form, and the values still count from the given one.", "the_layer_alone_in_rev-vdW-DF2": {"copies_by_their_bonds": {"N to 1 Nb and 1 Si": 3, "N to 1 Si": 3}}, "search": "The learned potential PET-MAD began 18 scans and 40 guesses with the bonds half made, tried tops in 64 further arrangements of the spectators, and refined the lowest. DFT tried 2 of its lowest paths, and a lower one may exist. Moves between sites, of the spectators too, are taken to be faster than the step.", "known_errors": ["Against 15 barriers of small molecules on Ru, Rh, Ir and NiAl, derived from measurements (three are those of functionals that match molecular beams, one of them RPBE), the mean absolute error was 0.41 eV (46% of the mean size) in rev-vdW-DF2, 0.50 (55%) in r²SCAN+rVV10, 0.35 (39%) in optB88-vdW and 0.16 (18%) in RPBE. On average rev-vdW-DF2 put the 7 from the gas 0.56 eV (77%) too low, the 5 splittings on the surface 0.29 eV (31%) too low and the 3 recombinations 0.28 eV (22%) too high. In rev-vdW-DF2, 29 differences between them of over 0.2 eV (0.87 on average) were 58% off, and 86% had the right sign. So rev-vdW-DF2 missed our pass mark (0.2 eV and 25%, with differences under 50% off and 85% right in sign). RPBE met it. Trends between faces are barely tested. No measured case had a halogen, a precursor or a large ligand, or was on Mo or a silicide.", "That check is of clean faces. Among spectators only two values were checked, water's binding among O on Ru and CO's barrier to burning among O on Rh (with 0.44 of a layer, against the measured 0.5), and the mean absolute error was 0.18 eV (20% of the mean size) in rev-vdW-DF2, 0.33 (37%) in r²SCAN+rVV10, 0.18 (21%) in optB88-vdW and 0.27 (30%) in RPBE. These are too few for a pass.", "A lower arrangement may exist. A fragment that is no step's reactant has seldom had such a start.", "Of 161 random states and tops on covered faces, a search twice as long from another seed found one lower by over 0.1 eV for 29 (18%), by 1.12 eV at most, and only a higher one for 25. It found one for 1 of the 2 that had none.", "In 14 random cases with no spin in the narrower cells, VASP's r²SCAN+rVV10 gave the saddles' heights over their two ends within 0.008 eV of this program's on average (1.0% of their mean size), and 0.04 eV at worst."], "outcome": "The top is a saddle that was converged on DFT's forces, with a negative curvature along its mode. DFT relaxations from its two sides gave the structures before and after it. Those could stop at 0.05 eV/Å, so either may be a shelf and no true minimum.", "top_above_the_reactants_eV": {"covered": {"rev-vdW-DF2": 1.29, "r²SCAN+rVV10": 1.51, "optB88-vdW": 1.33, "RPBE": 2.02, "range": "0.73 eV, 47% of their mean size (0.22 eV without RPBE)"}}, "top_above_the_free_molecule_eV": {"covered": {"rev-vdW-DF2": 0.89, "r²SCAN+rVV10": 1.09, "optB88-vdW": 0.78, "RPBE": 2.27, "range": "1.49 eV, 118% of their mean size (0.31 eV without RPBE)", "signs": "agree"}}, "top_above_the_products_eV": {"covered": {"rev-vdW-DF2": 1.54, "r²SCAN+rVV10": 1.75, "optB88-vdW": 1.52, "RPBE": 0.71, "range": "1.04 eV, 75% of their mean size (0.23 eV without RPBE)"}}, "reaction_energy_eV": {"covered": {"rev-vdW-DF2": -0.25, "r²SCAN+rVV10": -0.24, "optB88-vdW": -0.19, "RPBE": 1.31, "range": "1.56 eV, 314% of their mean size (0.06 eV without RPBE)", "signs": "differ, but only by RPBE's"}, "clean": {"rev-vdW-DF2": -1.12, "r²SCAN+rVV10": -1.18, "optB88-vdW": -0.98, "RPBE": -0.65}}, "rates": {"about": "By transition-state theory, at kT/h over the highest in free energy of the top and the two sides, with no tunnelling, diffusion or count of equivalent paths. Where two fragments meet, a constant is per site, and is to be multiplied by both coverages. The adsorbate's atoms vibrate harmonically on a rigid slab, with imaginary modes and those under 50 cm⁻¹ raised to that, which understates the entropy of what is loosely bound. They leave out the layer's own vibrations and the entropy of its arrangements.", "°C": [200, 300, 400], "forward": {"rev-vdW-DF2_zero_point_change_to_the_top_eV": -0.06, "rev-vdW-DF2_prefactor_over_the_top_at_300_°C_per_s": "3.6e+12", "log10_rate_constant_per_s": {"rev-vdW-DF2": [-0.6, 1.7, 3.4], "r²SCAN+rVV10": [-3.0, -0.2, 1.7], "optB88-vdW": [-1.0, 1.4, 3.1], "RPBE": [-8.4, -4.7, -2.1], "range": [7.8, 6.4, 5.5], "range_without_RPBE": [2.4, 1.9, 1.7]}}, "backward": {"rev-vdW-DF2_zero_point_change_to_the_top_eV": -0.05, "rev-vdW-DF2_prefactor_over_the_top_at_300_°C_per_s": "1.2e+14", "log10_rate_constant_per_s": {"rev-vdW-DF2": [-1.9, 1.0, 3.0], "r²SCAN+rVV10": [-4.1, -0.8, 1.4], "optB88-vdW": [-1.6, 1.2, 3.2], "RPBE": [7.0, 8.3, 9.2], "range": [11.1, 9.1, 7.8], "range_without_RPBE": [2.5, 2.0, 1.8]}}, "from_the_gas": {"about": "Of an ideal gas that is trapped at every collision, and then either leaves or takes this step, on 15 sites a nm². It assumes a free way to where the path begins, which may be a ready hole in the layer, so the real chance may be orders of magnitude lower.", "collisions_per_site_and_s_at_10_Pa": [6900.0, 6300.0, 5800.0], "log10_chance_per_collision_if_the_way_in_is_free": {"rev-vdW-DF2": [-12.9, -11.1, -9.8], "r²SCAN+rVV10": [-15.0, -12.8, -11.3], "optB88-vdW": [-11.8, -10.1, -9.0], "RPBE": [-27.6, -23.2, -20.1], "range": [15.8, 13.1, 11.1], "range_without_RPBE": [3.2, 2.7, 2.3]}}}, "in_rev-vdW-DF2": {"apart": {"SiHCl3*": "it lies clear of the slab", "Cl*": "Cl to 2 Nb", "SiHCl2*": "Si to 1 Nb and 1 Si"}, "along_the_path": {"before": {"eV_against_the_top_on_the_structures_mesh": -1.17, "parting_Si2–Cl5_Å": 2.05, "bonded": "it lies clear of the slab"}, "top": {"eV_against_the_top_on_the_structures_mesh": 0.0, "parting_Si2–Cl5_Å": 2.64, "bonded": "Cl to 1 Nb and 1 Si"}, "after": {"eV_against_the_top_on_the_structures_mesh": -0.1, "parting_Si2–Cl5_Å": 3.28, "bonded": "Cl to 1 Nb and 1 Si"}}, "at_the_top": {"bonds_to_the_slab_Å": {"Cl5–Si(s)": [2.58], "Cl5–Nb(s)": [2.83]}, "own_bonds_Å": {"Cl1–Si2": 2.11, "Si2–H3": 1.51, "Si2–Cl4": 2.12, "Si2–Cl5": 2.64}, "bader_charge_e": -0.69, "bader_charges_e": {"Cl1": -0.74, "Si2": 1.97, "H3": -0.62, "Cl4": -0.73, "Cl5": -0.57}, "work_function_eV": {"the_layer_alone": 3.46, "with_it": 4.26}, "wavenumbers_cm-1": "131i 24 43 59 63 71 115 151 167 172 431 478 670 745 2038", "to_the_nearest_spectators_Å": ["Cl5–H(l) 2.58", "Cl5–H(l) 2.73", "Si2–H(l) 2.80"], "structure_Å": "Cl1 0.00 0.00 4.76; Si2 -1.48 -1.19 3.83; H3 -2.73 -0.37 4.05; Cl4 -1.76 -2.87 5.08; Cl5 -1.10 -1.02 1.22; Nb(s) -1.09 -2.12 -1.38; Si(s) -0.22 0.39 -0.76; H(l) -2.11 1.34 1.47; H(l) -1.57 -3.70 1.37; H(l) -4.01 -2.00 2.94"}}, "notes": ["The clean face's top is no saddle.", "In RPBE the reactant lies above the free molecule at this structure, so barriers and rates from that state mean little there."], "doubts": ["Some of these results are doubtful; see the notes after them."], "notes_on_the_results": {"doubts": ["In rev-vdW-DF2 3 of 5 starts of SiHCl3* on the clean face didn't stay as they were. The lowest of those became SiCl3* + H*, 0.62 eV below the given state, which may be short-lived.", "Cl*, with the layer, moves an atom of the slab by about 1.42 Å, so it doesn't simply lie on the face as that was cut.", "SiHCl2*, with the layer, moves an atom of the slab by about 0.76 Å, so it doesn't simply lie on the face as that was cut.", "In rev-vdW-DF2 the minimum just after the top is shallow, and lies about 1.45 eV above the products' own states. The way on from there wasn't followed, so the barrier may be too low.", "Past the top one product has yet to bond to the surface. DFT didn't follow the rest of the way, so the barrier may be too low."]}, "run_times": ["a search for a fragment's layers with the learned potential PET-MAD (195 atoms): 8,173 s on 16 vCPUs (AMD EPYC).", "anneals by molecular dynamics, and relaxations with a learned potential, and not DFT (141 atoms): 118 s on one shared H100.", "relaxations with a learned potential, and not DFT (141 atoms): 2 s on one shared H100.", "rev-vdW-DF2 relaxation of a slab in our DFT code, 5 runs (141 atoms): 140 to 389 s each on 16 vCPUs (AMD EPYC, Intel Xeon).", "rev-vdW-DF2 single point on a slab in our DFT code, with a search for lower electronic states, 4 runs (141 to 146 atoms): 49 to 906 s each on 16 vCPUs (AMD EPYC, Intel Xeon).", "a search for a fragment's poses with the learned potential PET-MAD (92 atoms): 611 s on 16 vCPUs (AMD EPYC).", "a search for a step's saddles with the learned potential PET-MAD, 2 runs (92 to 146 atoms): 2,884 to 3,552 s each on 16 vCPUs (AMD EPYC).", "a search for a fragment's poses among spectators with the learned potential PET-MAD (146 atoms): 916 s on 16 vCPUs (AMD EPYC).", "rev-vdW-DF2 search for a saddle and its ends in our DFT code, with the learned potential PET-MAD choosing the steps (146 atoms): 1,419 s on 16 vCPUs (Intel Xeon).", "r²SCAN+rVV10 single point on a slab in our DFT code, with a search for lower electronic states, 2 runs (141 to 146 atoms): 255 to 606 s each on 16 vCPUs (AMD EPYC, Intel Xeon).", "optB88-vdW single point on a slab in our DFT code, with a search for lower electronic states, 2 runs (141 to 146 atoms): 79 to 115 s each on 16 vCPUs (AMD EPYC, Intel Xeon).", "RPBE single point on a slab in our DFT code, with a search for lower electronic states, 2 runs (141 to 146 atoms): 41 to 200 s each on 16 vCPUs (AMD EPYC, Intel Xeon).", "rev-vdW-DF2 force constants of an adsorbate by finite differences in our DFT code (146 atoms): 460 s on 16 vCPUs (AMD EPYC)."]}